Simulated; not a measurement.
{"formula": "Au3InGaSn", "space_group": "P2_1/m", "property": "plasma frequency and Fermi velocity", "method": {"name": "r²SCAN", "program": "The DFT code and BoltzTraP2 26.3.1", "known_error": "In our tests on 28 metals, its plasma frequencies missed the measured ones by 13% in the median and were mostly too high, most of all in the magnets Fe and FeSn, at 1.7 and 2.6 times the measured."}, "notes": ["BoltzTraP2 interpolated the bands from 4641 irreducible k-points. The sums over the Fermi surface are at 300 K, without spin–orbit coupling. The plasma frequency is Drude's, unscreened. All electrons are taken to have one mean free path λ, which isn't calculated. Correlations that make electrons heavier are left out."], "values": {"plasma_frequency_eV": 6.34, "rms_fermi_velocity_1e5_m_per_s": 10.1, "resistivity_times_mean_free_path_1e-16_ohm_m2": 13.1, "lowest_plasma_frequency_eV": 5.98, "highest_plasma_frequency_eV": 6.63, "resistivity_times_mean_free_path_along_best_axis_1e-16_ohm_m2": 12.0, "resistivity_times_mean_free_path_along_worst_axis_1e-16_ohm_m2": 14.3}, "structure": {"cell": {"a": 7.764, "b": 3.893, "c": 8.128, "beta": 93.91}, "sites": [["Au", "2e", 0.1071, 0.25, 0.2068], ["Au", "2e", 0.3817, 0.25, 0.9279], ["Au", "2e", 0.7465, 0.25, 0.5537], ["In", "2e", 0.4788, 0.25, 0.3004], ["Ga", "2e", 0.8316, 0.25, 1.0023], ["Sn", "2e", 0.1305, 0.25, 0.6611]], "relaxed_in": "r²SCAN", "starting_structure": "a calculated one from the Alexandria database"}, "ground_state": {"method": "r²SCAN", "program": "dft", "energy_above_hull_meV_per_atom": 33, "magnetic_order": "none"}, "notes_on_the_results": {"notes": ["The plasma frequency is 6.63 eV along b, 6.39 at 10° from the normal to the bc plane and 5.98 at 10° from c, with a root mean square of 6.34. On their own k-mesh, these sums have 0.31 states per eV and atom at the Fermi level.", "The resistivity times λ is 12.0 × 10⁻¹⁶ Ω m² along b, 13.1 normal to the bc plane and 14.3 along c, with a harmonic mean of 13.1."]}, "run_times": {"this_property": ["r²SCAN single point with band energies, 14 runs (12 atoms, 192 k-points): from 13 s (bands at 88 k-points) to 45 s (bands at 928 k-points) on 16 vCPUs (AMD EPYC), summing to 7.4 min.", "BoltzTraP2, band interpolation and Boltzmann transport, 4 runs (12 atoms, 8 bands): from 9 s (88 irreducible k-points) to 22 s (1,644 irreducible k-points) on 4 vCPUs (Intel Xeon), summing to 58 s.", "BoltzTraP2, band interpolation and Boltzmann transport (12 atoms, 8 bands, 4,641 irreducible k-points): 63 s on 32 vCPUs (AMD EPYC).", "Together these used 2.6 vCPU-hours."]}}